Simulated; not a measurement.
{"formula": "NpFeC2", "space_group": "Amm2", "property": "magnetic ground state among collinear orders", "method": {"name": "r²SCAN", "program": "dft", "known_error": "On compounds of Ce, Yb and the actinides in our tests, it told rightly whether a magnet has a net moment or is an antiferromagnet in 29 of 41, and gave moments to 30 of 43 that have no magnetic order."}, "notes": ["The moments are spins alone, and a site's is that within a sphere whose radius is about 0.4 of its atom's shortest bond.", "The values with spin–orbit coupling rest on a further run, with no atom moved and the spins started along c. All the others leave it out. A small change in an actinide's spin doesn't show that the coupling matters little.", "r²SCAN puts the magnetic metals Cr, Fe and Co too low in energy beside many of their compounds, so one that has been made can seem unstable, most of all where that element is among its competing phases.", "A partly filled 5f shell has several states in r²SCAN, and a calculation can end in one that is up to 0.1 eV per atom above the lowest, with another gap and another ranking of the magnetic orders. In our tests, r²SCAN's volumes for metals with moments on uranium, plutonium or americium ran from 6% too small to 15% too large.", "The moments on neptunium are the spins alone, without the orbital moment, which opposes the spin and is usually as large or larger. The real moments on neptunium, and their order, may be quite different, and in many such metals they vanish.", "Plain r²SCAN's moments in the antiferromagnetic metals that we tested were about right where the measured ones are large, but 1 to 2 μB too high where those are about 2 μB or less. Plain r²SCAN also gives moments, small or large, to many metals that have no magnetic order.", "DFT can miss strong correlation in the 5f bands of neptunium, so the real states at the Fermi level may be quite different."], "caution": "Some of these results are doubtful; see the notes after them.", "structure": {"cell": {"a": 3.702, "b": 4.571, "c": 5.951}, "sites": [["Np", "2a", 0, 0, 0], ["Fe", "2b", 0.5, 0, 0.4036], ["C", "4e", 0.5, 0.1557, 0.7125]], "relaxed_in": "r²SCAN", "starting_structure": "a calculated one, made by putting other elements into a structure from the Materials Project or the Crystallography Open Database and relaxing it with the learned potential PET-OMat"}, "values": {"magnetic_order": "antiferromagnetic", "kind_of_order_is_decided_in_this_method": false, "net_moment_μB_per_formula_unit": 0.0, "site_moments_μB": {"Np": [3.23, -3.23], "Fe": [1.62, -1.62], "C": [0.05, -0.05, 0.0]}, "with_spin_orbit": {"sizes_of_spin_moments_μB": {"Np": 3.03, "Fe": 1.58}}, "without_it_on_the_same_k_points": {"sizes_of_spin_moments_μB": {"Np": 3.23, "Fe": 1.62}}, "list_of_orders": [{"order": "the ground state's order (spins opposed in half of the Fe–Np pairs at 2.97 Å, all at 3.07 Å and half of the Np–Np pairs at 3.77 Å)", "energy_meV_per_magnetic_atom": -36}, {"order": "Fe opposed to Np (spins opposed in all of the Fe–Np pairs at 2.97 Å, all at 3.07 Å and none of the Np–Np pairs at 3.77 Å)", "energy_meV_per_magnetic_atom": 0}, {"order": "spins opposed in half of the Fe–Np pairs at 2.97 Å, half at 3.07 Å and half of the Np–Np pairs at 3.77 Å", "energy_meV_per_magnetic_atom": 24}]}, "ground_state": {"method": "r²SCAN", "program": "dft", "energy_above_hull_meV_per_atom": 38}, "notes_on_the_results": {"notes": ["By their coarse meshes of k-points, the list's energies can be several meV off.", "The magnetic order is undecided, since the lowest states are too close to rank with confidence. One of them has a net moment of 2.3 μB per formula unit, and the values are for another. Spins are opposed in half of the Fe–Np pairs at 3.00 Å and in all at 3.03 Å. The spins form (011) layers 1.5 to 2.2 Å apart, two up and two down.", "This is the lowest state found from 14 collinear starts. The list's distances and energies, per Np or Fe atom, are from rougher runs with fewer k-points, on the structure to which parallel spins first relaxed. With the two compared states relaxed and with the full k-points, this state lies 2.6 meV per Np or Fe atom below the state that parallel spins led to. Some spins of a parallel start turned over by themselves, so there is no relaxed parallel state to compare with. The list leaves out further states, from +32 up.", "The state that parallel spins led to gains 44 meV per Np or Fe atom by a distortion that changes the crystal's symmetry, to which an opposed order led, and the comparison allows for that. Much of that gain may come from another filling of the f orbitals, and not from the atoms' moves.", "In its magnetic order, a distortion strains the crystal by up to 0.7% and shifts atoms by up to 0.03 Å, which is averaged out in the structure that is given."]}}